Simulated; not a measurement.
{"stack_from_the_bottom_up": "Rh(111) | Al-terminated CuAl2(110)", "subject": "The electrical resistance and the adhesion of a clean, sharp join of two conductors, as at the floor of a via in a chip's wiring.", "series": ["Sharp joins with Rh(111) (what changes is the other conductor, and with it the match of the lattices)", "Sharp joins with Al-terminated CuAl2(110) (what changes is the other conductor, and with it the match of the lattices)"], "method": {"structure": "Plane-wave PAW r²SCAN in our DFT code, at 0 K, with a smooth cutoff centred on 450 eV and no spin–orbit coupling. The slab has 34 atoms and 20 Å², with vacuum beyond it and a dipole correction. Its crystals share one plane lattice, at which each bulk was relaxed along the normal. Each lead's outer planes keep that bulk's spacing, and the upper ones move as one block. The rest was relaxed with 36 k-points in the plane and 0.2 eV of Gaussian smearing, without spin.", "search": "The learned potentials PET-MAD-XS and PET-MAD proposed forms, in 360 relaxations and short anneals. Those varied each crystal's translation and twin, and the number of each lead's atoms at its face (by whole formula units), which come from or go to its bulk. 2 of 2 independent searches ended within 0.01 J/m² of PET-MAD's lowest. r²SCAN relaxed 2 forms, and a further search followed. It held a compound lead's face at a fixed, higher count of atoms, in 1 separate run on the same potentials, with 105 relaxations and anneals in all. Added atoms could reach further out by their own volume, but forms whose first layers mixed were set aside. One more start came from our earlier trials on this stack, with other seeds or settings. Searches like the first, with that room, went on from its lowest forms for 360 more. r²SCAN relaxed 12 new forms, and the lowest of all that kept both leads' crystals whole is given. The faces, their terminations and orientation, and the repeat were chosen, and not searched. The interfaces were kept sharp, so mixing and reaction weren't tried.", "resistance": "Landauer transmission at zero bias between two semi-infinite perfect crystals, from plane-wave PAW DFT in our DFT code, in r²SCAN, PBEsol and LAK (the meta-GGA of Lebeda, Aschebrock and Kümmel), all on one structure. The junction's potential comes from a slab of 64 atoms, with about 15 Å or more of each crystal, k-points that span 38 Å or more, a Gaussian smearing of 0.1 eV and no search for lower electronic states. Each crystal's potential comes from a bulk run of its own. The plane waves fade out smoothly around 450 eV in r²SCAN, 360 eV in PBEsol and 570 eV in LAK. The conductance per area, G, is averaged over the electrons' energies at 300 K, with the atoms at rest, and is summed over 1,851 inequivalent k-points in r²SCAN, which the program refined. With G₁ and G₂ the perfect crystals' ballistic conductances, the specific resistance is 1/G − (1/G₁ + 1/G₂)/2, a formula that takes the arriving electrons' directions to be randomised. 1 fΩ m² is 10⁻¹⁵ Ω m².", "adhesion": "The work of adhesion parts two materials. A bare lead is left with a perfect, pure face, for which any atoms come from or go to its bulk. Each half keeps the stack's plane lattice, and was shaken and relaxed by r²SCAN, with no search for reconstructions. The energies are single points with 84 k-points and 0.15 eV of smearing, extrapolated to none, each with a search for lower electronic states, which tries other magnetic orders in r²SCAN only. PBEsol and RPBE use r²SCAN's structures, scaled evenly to their own mean volume of the two leads."}, "checks_and_errors": {"resistance": "This method missed its lab check. On sharp joins of 27 pairs of elemental metals, the main method differed from the resistances measured in cold, mostly sputtered multilayers by a factor of 1.8 on average, with 16 too high, and several off by over threefold. A magnet counted by a quarter of the sum of its two spins' resistances. Without the 4 pairs that mix most in those samples the mean factor was 1.6. Where two pairs' measurements differ by over 75%, it ordered them rightly 83% of the time. Through a layer of h-BN it was many orders of magnitude under the one measurement, whose transferred sheet may not have been in clean contact. We found no usable measurement for a conducting liner, a residue or a compound's join. As a second code, SIESTA with TBtrans repeated 88 of our smaller junctions in PBEsol, on the same structures and by the same formula. Of those, 53 had a liner or residue, and 81 were drawn at random. It gave no result on 2 more. It hadn't finished 2 more. Our DFT code's whole resistance differed from SIESTA's by a median 1.9%, and by at most 17%.", "adhesion": "Works of adhesion missed our lab check, on 12 similar pairs, nearly all with Cu. Clean cells at 0 K differed from the measurements, most of which were made hot, by 99% of their size on average (10 too high).", "our_tests_of_these_stacks": "In 12 stacks, longer leads with refined k-points moved the resistance by under 4%, but by 9% through graphene. In eight, denser k-points moved the work by under 1%. Relaxing 4 Å more of each lead moved the work by up to 3%, and the resistance by up to 4% in six joins and by 5, 9 and 21% through three crystalline films. In 12 joins drawn at random, a search of twice the effort from another seed found a form over 0.01 J/m² lower once, by 0.02 J/m². Another orientation can change both values far more. ", "limits": "A real join is often rough, mixed or contaminated. A small repeat has no widely spaced misfit dislocations, and fixes the crystals' orientation and strain."}, "layers_in_r²SCAN": {"lower Rh": {"crystal": "fcc", "surface_cells": 3, "principal_strains_in_the_plane_percent": [2.6, 1.6], "strain_along_the_normal_percent": -1.1}, "upper CuAl2": {"crystal": "θ phase", "surface_cells": 1, "principal_strains_in_the_plane_percent": [-1.5, -2.5], "strain_along_the_normal_percent": 1.7, "least_angle_between_its_closest_rows_and_those_of_the_crystal_below_deg": 0}, "atoms_added_to_the_lower_and_the_upper_lead's_perfect_face": [0, 3]}, "resistance": {"by_method": {"r²SCAN": {"specific_resistance_fOhm_m2": 1.54, "conductance_per_fOhm_m2": 0.4272, "perfect_crystal's_ballistic_conductance_per_fOhm_m2": {"lower Rh": 2.16, "upper CuAl2": 0.883}, "percent_of_channels_reflected": {"lower Rh": 80.2, "upper CuAl2": 51.6}, "percent_that_must_reflect_for_want_of_a_channel_at_the_same_wavevector_of_this_cell": {"lower Rh": 59.0, "upper CuAl2": 0.0}, "program's_estimate_of_the_k_sum's_error_in_the_conductance_percent": 0.8}, "PBEsol": {"specific_resistance_fOhm_m2": 1.51, "conductance_per_fOhm_m2": 0.435, "perfect_crystal's_ballistic_conductance_per_fOhm_m2": {"lower Rh": 2.15, "upper CuAl2": 0.9}, "percent_of_channels_reflected": {"lower Rh": 79.7, "upper CuAl2": 51.7}, "percent_that_must_reflect_for_want_of_a_channel_at_the_same_wavevector_of_this_cell": {"lower Rh": 58.0, "upper CuAl2": 0.0}, "program's_estimate_of_the_k_sum's_error_in_the_conductance_percent": 0.8}, "LAK": {"specific_resistance_fOhm_m2": 1.62, "conductance_per_fOhm_m2": 0.4154, "perfect_crystal's_ballistic_conductance_per_fOhm_m2": {"lower Rh": 2.19, "upper CuAl2": 0.887}, "percent_of_channels_reflected": {"lower Rh": 81.0, "upper CuAl2": 53.2}, "percent_that_must_reflect_for_want_of_a_channel_at_the_same_wavevector_of_this_cell": {"lower Rh": 60.0, "upper CuAl2": 0.0}, "change_in_the_resistance_on_every_other_k_point_percent": -5.3}}, "range_across_methods_as_percent_of_their_mean": 6.7, "what_it_adds_to_a_via_of_10_by_10_nm_in_r²SCAN_ohm": 15.4, "specific_resistance_if_the_join_scattered_every_electron_at_random_from_r²SCAN's_leads_fOhm_m2": 0.797}, "adhesion": {"lower Rh | upper CuAl2": {"work_of_adhesion_J_m2": {"r²SCAN": 4.95, "PBEsol": 5.06, "RPBE": 4.09}, "work_functions_of_the_parted_faces_in_r²SCAN_eV": {"lower half": 5.07, "upper half": 4.32}}}, "with_copper_for_comparison": {"Cu(111) | Rh(111)": {"specific_resistance_fOhm_m2": {"r²SCAN": 0.422, "PBEsol": 0.427, "LAK": 0.418}, "work_of_adhesion_J_m2": {"r²SCAN": 3.27, "PBEsol": 3.48, "RPBE": 2.46}}, "Cu(111) | Al-terminated CuAl2(110)": {"work_of_adhesion_J_m2": {"r²SCAN": 2.43, "PBEsol": 2.59, "RPBE": 1.79}}}, "bonds_and_charges_in_r²SCAN": {"lower Rh | upper CuAl2": {"spacing_of_the_two_first_layers_A": 1.95, "their_ranges_of_heights_A": [0.0, 0.29], "pairs_of_the_two_materials": {"Rh-Al": {"shortest_A": 2.45, "within_3.16_A": {"per_nm2": 46.0, "mean_A": 2.52}}}, "atoms_at_the_interface": {"lower Rh": {"Rh": {"atoms": 3, "mean_hirshfeld_moment_muB": -0.03}}, "upper CuAl2": {"Al": {"atoms": 3, "mean_hirshfeld_moment_muB": 0.0}}}}, "the leads' deeper relaxed planes": {"lower Rh": {"Rh": {"atoms": 6, "mean_hirshfeld_moment_muB": -0.12}}, "upper CuAl2": {"Al": {"atoms": 4, "mean_hirshfeld_moment_muB": 0.0}, "Cu": {"atoms": 2, "mean_hirshfeld_moment_muB": 0.0}}}}, "notes": ["The given form has 3 atoms added to the upper CuAl2's perfect face. That takes diffusion, so a real interface needn't reach it. ", "In LAK: a crystal's potential in the slab strays from its bulk's by over 0.15 eV somewhere, so the slab may be too short.", "r²SCAN found moments of up to 0.5 μB in the stack and 0.6 μB in the lower half, counting the slab's far faces. The other methods' single points lost them, so those moments may be an artefact of r²SCAN.", "The first layer of a lead with added atoms, whose spacing is given, ends at the widest gap in height that begins within 1 Å of its outermost atom."], "structure": {"about": "The relaxed slab. Its first 6 atoms and its next 7 are perfect crystal, which the lower and the upper lead continue.", "cell_A": [[4.765, 0.0, 0.0], [-2.42, 4.1045, 0.0], [0.0, 0.0, 34.0]], "atoms_A": [["Rh", 3.947, 1.349, 8.67], ["Rh", -0.843, 4.085, 8.67], ["Rh", 1.552, 2.717, 8.67], ["Rh", 3.138, 2.712, 6.5], ["Rh", 0.768, 1.344, 6.5], ["Rh", 0.743, 4.081, 6.5], ["Al", -0.422, 2.037, 24.366], ["Al", 1.908, 3.428, 25.712], ["Al", 2.013, 0.646, 25.712], ["Al", -0.422, 2.037, 27.058], ["Cu", 1.961, 2.037, 27.87], ["Cu", -1.632, 4.089, 27.87], ["Al", 0.751, 4.089, 28.681], ["Rh", 1.539, 2.767, 15.206], ["Rh", 3.937, 1.332, 15.208], ["Rh", -0.794, 4.099, 15.206], ["Rh", 3.148, 2.728, 12.979], ["Rh", 0.776, 1.361, 12.979], ["Rh", 0.753, 4.099, 12.959], ["Rh", 2.344, 4.096, 10.804], ["Rh", -0.033, 2.723, 10.807], ["Rh", 2.363, 1.363, 10.804], ["Cu", -1.649, 4.092, 19.207], ["Cu", -0.413, 2.055, 19.176], ["Al", 0.75, 4.091, 20.222], ["Al", 0.762, 1.363, 21.414], ["Al", -1.606, 2.716, 21.414], ["Al", 0.75, 4.088, 22.843], ["Cu", -1.632, 4.089, 23.564], ["Cu", 1.961, 2.036, 23.564], ["Al", 0.778, 1.354, 17.059], ["Cu", 1.97, 2.024, 19.207], ["Al", 3.141, 2.726, 17.059], ["Al", 0.749, 4.092, 17.352]]}, "run_times": ["r²SCAN relaxation of a bulk crystal, in our DFT code (1 atoms): 4 s on 8 vCPUs (AMD EPYC).", "r²SCAN relaxation of a bulk crystal, in our DFT code (6 atoms): 8 s on 16 vCPUs (AMD EPYC).", "r²SCAN relaxation of the bulk crystals on their common plane lattice, in our DFT code (1 atoms): 123 s on 16 vCPUs (AMD EPYC).", "search for the stack's forms with the learned potentials PET-MAD-XS and PET-MAD, 4 runs (31 to 34 atoms): 171 to 235 s each on 16 vCPUs (AMD EPYC).", "r²SCAN relaxation of the stack, in our DFT code, 2 runs (31 atoms): 51 to 77 s each on 16 vCPUs (AMD EPYC, Intel Xeon).", "search at one count of a lead's atoms with the learned potentials PET-MAD-XS and PET-MAD (34 atoms): 244 s on 16 vCPUs (AMD EPYC).", "r²SCAN relaxation of the stack, in our DFT code, 7 runs (31 to 34 atoms): 10 to 21 s each on one H100.", "r²SCAN single point of a strained bulk crystal, in our DFT code (6 atoms): 91 s on 16 vCPUs (Intel Xeon).", "r²SCAN single point, in our DFT code, 6 runs (15 to 34 atoms): 153 to 731 s each on 16 vCPUs (AMD EPYC, Intel Xeon).", "r²SCAN relaxation of one of the parted halves, in our DFT code, 3 runs (15 to 16 atoms): 25 to 47 s each on 16 vCPUs (Intel Xeon).", "PBEsol relaxation of a bulk crystal, in our DFT code (1 atoms): 9 s on 8 vCPUs (AMD EPYC).", "PBEsol relaxation of a bulk crystal, in our DFT code (6 atoms): 15 s on 16 vCPUs (AMD EPYC).", "PBEsol single point, in our DFT code, 4 runs (15 to 34 atoms): 75 to 221 s each on 16 vCPUs (AMD EPYC, Intel Xeon).", "RPBE relaxation of a bulk crystal, in our DFT code (1 atoms): 6 s on 8 vCPUs (AMD EPYC).", "RPBE relaxation of a bulk crystal, in our DFT code (6 atoms): 14 s on 16 vCPUs (AMD EPYC).", "RPBE single point, in our DFT code, 4 runs (15 to 34 atoms): 76 to 245 s each on 16 vCPUs (AMD EPYC, Intel Xeon).", "PBEsol single point of a strained bulk crystal, in our DFT code (6 atoms): 119 s on 16 vCPUs (Intel Xeon).", "RPBE single point of a strained bulk crystal, in our DFT code (6 atoms): 43 s on 16 vCPUs (AMD EPYC).", "r²SCAN transmission in our DFT code, 2 runs (64 atoms): 610 to 984 s each on 16 vCPUs (AMD EPYC, Intel Xeon).", "PBEsol transmission in our DFT code, 2 runs (64 atoms): 316 to 1,432 s each on 16 vCPUs (AMD EPYC, Intel Xeon).", "LAK transmission in our DFT code (64 atoms): 803 s on 16 vCPUs (Intel Xeon).", "r²SCAN transmission in our DFT code, 2 runs (61 atoms): 1,372 to 4,918 s each on 32 vCPUs (Intel Xeon).", "PBEsol transmission in our DFT code (61 atoms): 328 s on 32 vCPUs (AMD EPYC).", "LDA transmission in our DFT code (61 atoms): 944 s on 32 vCPUs (Intel Xeon)."]}